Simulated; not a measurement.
{"formula": "Zn3ScAlO6", "space_group": "R3m", "property": "spin–orbit splittings at the band edges", "method": {"name": "r²SCAN with spin–orbit coupling", "program": "dft", "known_error": "In our tests on 11 semiconductors with no atom heavier than tellurium, r²SCAN's split-off energies were typically 5% under the measured ones (in Carrier and Wei, arXiv:cond-mat/0403409), while its gaps are usually too narrow, and its spin splittings have had only one test against measurement (Sakano et al., arXiv:1205.3005)."}, "notes": ["The bands, and so the gap, were made self-consistent with spin–orbit coupling, with no atom moved.", "The remaining notes are on the crystal's structure and ground state.", "The gap in r²SCAN is typically 20 to 30% too narrow, by our tests."], "values": {"r²SCAN_gap_without_the_coupling_eV": 2.61, "r²SCAN_gap_with_the_coupling_eV": 2.59, "valence_top_at": "Γ", "conduction_bottom_at": "Γ", "valence_spin_splitting_meV": 0, "valence_spin_splitting_coefficient_α_eV_Å": "under 0.05", "conduction_spin_splitting_meV": 0, "conduction_spin_splitting_coefficient_α_eV_Å": "under 0.05"}, "structure": {"cell": {"a": 3.216, "c": 41.128}, "sites": [["Zn", "3a", 0, 0, 0], ["Zn", "3a", 0, 0, 0.1242], ["Zn", "3a", 0, 0, 0.5213], ["Sc", "3a", 0, 0, 0.2607], ["Al", "3a", 0, 0, 0.3954], ["O", "3a", 0, 0, 0.0621], ["O", "3a", 0, 0, 0.172], ["O", "3a", 0, 0, 0.3495], ["O", "3a", 0, 0, 0.4413], ["O", "3a", 0, 0, 0.5689], ["O", "3a", 0, 0, 0.9525]], "relaxed_in": "r²SCAN", "starting_structure": "a calculated one, made by putting other elements into a structure from the Materials Project or the Crystallography Open Database and relaxing it with the learned potential PET-OMat"}, "ground_state": {"method": "r²SCAN", "program": "dft", "energy_above_hull_meV_per_atom": 38, "magnetic_order": "none"}, "notes_on_the_results": {"notes": ["Without the coupling, neither edge is a threefold level that lies clear of the other bands, so no split-off energy is given.", "Spins at the valence edge: the band's two branches lie within 1 meV of each other. Near Γ they have no splitting that is linear in k, or one with a coefficient under 0.05 eV Å. The fit gives about 0.010, which is too small to be resolved here.", "Spins at the conduction edge: the band's two branches lie within 1 meV of each other. Near Γ they have no splitting that is linear in k, or one with a coefficient under 0.05 eV Å."]}, "run_times": {"this_property": ["r²SCAN+SOC single point with band energies (11 atoms, 100 k-points, with a search for the band edges over many further k-points): 18 s on 16 vCPUs (AMD EPYC)."]}}